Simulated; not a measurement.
{"step": "MoCl4* + BH2* → MoCl3* + BH2Cl*", "face": "Mo(321)", "about": "Part of a network of reactions for the thermal atomic layer deposition of Mo on itself. The slab was cut from the crystal at rev-vdW-DF2's lattice (a = 3.149 Å), and is 8.2 Å thick, with its lowest 45% of atoms held. It has narrow (110) terraces, between close-packed steps. In rev-vdW-DF2's tests of this slab with Cl, CO and an adatom, a finer k-mesh than the energies' moved an energy of adsorption by up to 0.02 eV (0.9%), a wider cell (where the site was the same) by 0.010 eV (0.5%), and more held layers by 0.007 eV (0.4%), where the percentages are of those energies' mean size.", "method": "Plane-wave PAW DFT in our DFT code. rev-vdW-DF2 made the structures and vibrations, from starts that learned potentials proposed, and r²SCAN+rVV10, optB88-vdW and RPBE are single points on those structures. optB88-vdW is close kin to rev-vdW-DF2, so their agreement shows little, and RPBE has no dispersion, so it binds large fragments too weakly. A star marks what is adsorbed. Each fragment is alone in its cell on a clean face, where a film that grows is crowded and rough. Energies are electronic, with no zero-point energy unless they say so. The slab is Mo66, with its lowest 30 atoms held, in a cell of 1.11 nm² by 25 Å, with a dipole correction. Its k-mesh is 2×2 shifted for structures and 3×3 for energies, which are extrapolated from a Gaussian smearing of 0.2 eV. Each energy had a search for lower electronic states. rev-vdW-DF2's also tested for a magnet, and the other methods have spin only where it found one. Wavenumbers are with the slab held still, so by the reduced mass the stretch of a bond to one of its atoms is too low, by up to about half where that atom is much the lighter. Reactants and products are each at their lowest found, and apart, from runs that aren't among those timed here. For a metal complex that any cycle doses, a whole silane, H2, O2, O3 and N2O, that is only among the forms in which it lands from the gas. Atoms count as bonded within 1.22 times the sum of their covalent radii plus 0.1 Å, and hollows of different stacking aren't told apart.", "search": "The learned potential PET-MAD began 36 scans and 80 guesses with the bonds half made, and refined the lowest. Another learned potential climbed from 32 copies of the lowest tops. DFT tried 1 of the lowest paths, and a lower one may exist. Moves between sites and conformers are taken to be faster than the step. One calculator jumped between all these structures, which is the likely cause of any warning on its trajectory's energy.", "known_errors": ["Against 15 barriers of small molecules on Ru, Rh, Ir and NiAl, derived from measurements (three are those of functionals that match molecular beams, one of them RPBE), the mean absolute error was 0.41 eV (46% of the mean size) in rev-vdW-DF2, 0.50 (55%) in r²SCAN+rVV10, 0.35 (39%) in optB88-vdW and 0.16 (18%) in RPBE. On average rev-vdW-DF2 put the 7 from the gas 0.56 eV (77%) too low, the 5 splittings on the surface 0.29 eV (31%) too low and the 3 recombinations 0.28 eV (22%) too high. In rev-vdW-DF2, 29 differences between them of over 0.2 eV (0.87 on average) were 58% off, and 86% had the right sign. So rev-vdW-DF2 missed our pass mark (0.2 eV and 25%, with differences under 50% off and 85% right in sign). RPBE met it. Trends between faces are barely tested. No measured case had a halogen, a precursor or a large ligand, or was on Mo or a silicide.", "In all 26 whole reactions that were checked against tabulated enthalpies (of metal halides, carbonyls and RuO₄), all four methods put the way from the gaseous precursor to the film too far uphill, by a mean 1.6 to 1.9 eV a molecule (47% to 57% of the mean size). Their spread doesn't show this error, and how it's shared among the steps is unknown.", "A random 162 steps were searched again on PET-MAD alone, about three times as hard and from another seed. In rev-vdW-DF2 its top was over 0.1 eV lower (about 14% of a typical barrier) in 24, and that much higher in 11. Only 10 of the lower ones were converged saddles that lead to the products, and those were at most 0.5 eV lower.", "As a test of the program alone, VASP made r²SCAN+rVV10 single points on the same structures for 1099 steps of smaller fragments without spin. Its barriers differed from our DFT code's by a mean 0.004 eV (0.6% of their mean size), and by at most 0.03."], "outcome": "On the lowest proposed path DFT couldn't converge this step's saddle, so the barrier is only an estimate, which may be too high or too low. The top is no stationary point: DFT relaxed it with its reacting coordinates held where PET-MAD's path was highest, and with springs on any other bond within the adsorbate that was about to part. ", "in_rev-vdW-DF2": {"apart": {"MoCl4*": "Mo to 4 Mo; Cl to 2 Mo (×3); Cl to 1 Mo", "BH2*": "B to 4 Mo; H to 1 Mo (×2)", "BH2Cl*": "B to 3 Mo; H to 1 Mo (×2); Cl to 1 Mo"}, "at_the_top": {"bonds_to_the_slab_Å": {"Mo1–Mo(s)": [2.35, 2.62, 2.86], "Cl2–Mo(s)": [2.52], "Cl3–Mo(s)": [2.46, 2.58], "Cl4–Mo(s)": [2.5, 2.87], "B6–Mo(s)": [2.49, 2.58, 2.62], "H7–Mo(s)": [1.86, 1.99], "H8–Mo(s)": [2.08]}, "own_bonds_Å": {"Mo1–Cl2": 2.39, "Mo1–Cl3": 2.85, "Mo1–Cl4": 2.52, "Mo1–B6": 2.52, "Cl5–B6": 1.91, "B6–H7": 1.4, "B6–H8": 1.29}, "bader_charge_e": -1.97, "bader_charges_e": {"Mo1": 0.7, "Cl2": -0.57, "Cl3": -0.58, "Cl4": -0.59, "Cl5": -0.66, "B6": 0.73, "H7": -0.46, "H8": -0.53}, "work_function_eV": {"clean": 4.45, "with_it": 4.79}, "d_band_centre_of_the_bonded_atoms_when_clean_eV": -0.18, "largest_move_of_a_slab_atom_Å": 0.14, "wavenumbers_cm-1": "18i 44 48 74 79 95 132 150 158 181 204 212 236 253 290 309 382 513 774 839 930 1090 1510 1861", "structure_Å": "Mo1 0.00 0.00 1.49; Cl2 -2.34 0.44 1.69; Cl3 0.38 2.73 2.21; Cl4 2.39 0.09 2.29; Cl5 0.36 -3.33 2.39; B6 -0.56 -2.40 0.99; H7 -0.58 -3.63 0.32; H8 -1.81 -2.36 1.32; Mo(s) -1.58 1.14 -0.61; Mo(s) 0.38 -0.81 -0.67; Mo(s) 1.43 1.69 0.10; Mo(s) -0.57 3.57 0.11; Mo(s) 3.43 -0.29 0.05; Mo(s) -0.50 -3.16 -1.48; Mo(s) -2.53 -3.85 0.05"}}, "notes": ["MoCl3* has no energy, as it relaxed to MoCl* + 2 Cl*."], "run_times": ["a search for a fragment's poses with the learned potential PET-MAD (71 atoms): 884 s on 16 vCPUs (AMD EPYC).", "a search for a step's saddles with the learned potential PET-MAD (74 atoms): 4,221 s on 16 vCPUs (Intel Xeon).", "rev-vdW-DF2 search for a saddle and its ends in our DFT code, with the learned potential PET-MAD choosing the steps (74 atoms): 6,515 s on 16 vCPUs (Intel Xeon).", "rev-vdW-DF2 relaxation of a slab in our DFT code (66 atoms): 29 s on 16 vCPUs (AMD EPYC).", "rev-vdW-DF2 single point on a slab in our DFT code, with a search for lower electronic states, 3 runs (66 to 74 atoms): 16 to 352 s each on 16 vCPUs (AMD EPYC).", "r²SCAN+rVV10 single point on a slab in our DFT code, with a search for lower electronic states, 2 runs (66 to 74 atoms): 117 to 176 s each on 16 vCPUs (AMD EPYC).", "optB88-vdW single point on a slab in our DFT code, with a search for lower electronic states, 2 runs (66 to 74 atoms): 36 to 60 s each on 16 vCPUs (AMD EPYC).", "RPBE single point on a slab in our DFT code, with a search for lower electronic states, 2 runs (66 to 74 atoms): 34 to 56 s each on 16 vCPUs (AMD EPYC).", "searches for saddles and their ends with a learned potential, and not DFT (74 atoms): 38 s on one shared H100.", "rev-vdW-DF2 force constants of an adsorbate by finite differences in our DFT code, 2 runs (74 atoms): 460 to 1,477 s each on 16 vCPUs (Intel Xeon)."]}